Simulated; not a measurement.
{"formula": "CaCu(SeO3)2", "space_group": "C2/c", "property": "magnetic ordering temperature, exchange couplings and magnons", "method": {"name": "r²SCAN+U (U = 3 eV on Cu) fit to collinear orders' energies, with a classical Monte Carlo", "program": "The DFT code and UppASD 6.0.2", "known_error": "Our tests had too few crystals with such spins to give its error."}, "notes": ["These values belong to the calculated collinear order, which may well not be the real one, and another order would have others.", "The couplings are from the energies of collinear orders, with the relaxed crystal held. 14 runs were made, in cells of up to 40 atoms. The k-meshes have 15 to 30 points.", "Without a U, this fit gave KCuF₃ five times its measured temperature, so with spins on Cu its temperatures may be far too high.", "The model leaves out anisotropy, which can hold a collinear order against a small gain.", "The Curie–Weiss temperature is much rougher than an ordering temperature, and can have the wrong sign where couplings compete.", "A coupling's neighbours are the number of such pairs that an atom of its first site has, on average.", "With the same couplings, quantum spins S would have mean-field and Curie–Weiss temperatures (S + 1)/S times as large as these classical ones.", "With a U the couplings and magnons may still be too strong. Classical spins order too low, which can hide that in the temperature.", "The remaining notes are on the crystal's structure and ground state.", "In our tests on ten oxides and oxychlorides of divalent Cu, the gap in r²SCAN with a U missed measured ones by 0.4 eV on average, and was from 1.0 too narrow to 0.4 too wide.", "r²SCAN+U can choose the wrong magnetic order, or give one to a crystal that really has none."], "caution": "Some of these results are doubtful; see the notes after them.", "structure": {"cell": {"a": 7.795, "b": 5.13, "c": 14.197, "beta": 89.73}, "sites": [["Ca", "4e", 0, 0.0666, 0.25], ["Cu", "4a", 0, 0, 0], ["Se", "8f", 0.1477, 0.4992, 0.098], ["O", "8f", 0.0476, 0.2044, 0.6117], ["O", "8f", 0.0271, 0.2926, 0.4132], ["O", "8f", 0.2037, 0.4285, 0.208]], "relaxed_in": "r²SCAN+U (U = 3 eV on Cu)", "starting_structure": "a calculated one from the Open Quantum Materials Database"}, "values": {"neel_temperature_K": null, "mean_field_temperature_K": null, "curie_weiss_temperature_K": -15, "model_keeps_the_order": false, "magnon_bandwidth_meV": null, "mean_spins_with_what_they_induce_μB": {"Cu": 1.0}, "chief_couplings": [{"pair": "Cu–Cu", "distance_Å": 4.67, "neighbours": 2, "spins": "half opposed", "J_meV": -0.08}, {"pair": "Cu–Cu", "distance_Å": 4.67, "neighbours": 2, "spins": "half opposed", "J_meV": -0.05}, {"pair": "Cu–Cu", "distance_Å": 5.13, "neighbours": 2, "spins": "opposed", "J_meV": -1.83}, {"pair": "Cu–Cu", "distance_Å": 8.48, "neighbours": 4, "spins": "half opposed", "J_meV": 0.01}, {"pair": "Cu–Cu", "distance_Å": 8.76, "neighbours": 4, "spins": "parallel", "J_meV": 0.0}]}, "ground_state": {"method": "r²SCAN+U", "program": "dft", "energy_above_hull_meV_per_atom": 4, "magnetic_order": "antiferromagnetic"}, "notes_on_the_results": {"notes": ["They are fitted to E = −Σ J e·e over pairs of unit vectors, so a positive J favours parallel spins. There are 6 couplings, out to 8.8 Å, which take in those of longer bonds. Of the couplings, 1 is too small to tell from none, and taken as none. The fit has no separate term for 4 bonds within that reach. The fit misses the energies by 0.00 meV per spin, where those energies span 3.8 meV per spin.", "All of one atom's couplings add up to: Cu +3.67 meV. In such a sum each counts as positive where it favours this order. In the model, parallel spins lie 3.8 meV per spin above this order, with the structure held.", "Cooled in UppASD, the model ends in a spiral or canted state, 0.03 meV per spin below this order. That gain is 1.7% of the cooled state's energy. In that state the Cu–Cu pairs at 4.67 Å that are opposed in this order have a mean cosine of 0.00, and the Cu–Cu pairs at 4.67 Å that are parallel in this order have a mean cosine of 0.00.", "In a classical Monte Carlo (UppASD) the cooled state orders at 2.1 K, against 14 K in mean field. Since that state isn't the collinear order that was calculated, neither of its temperatures is given as a value. Its couplings of over a twentieth of the strongest join the spins only into chains. The Monte Carlo's figure then rests on what little holds the order together, and on the shape of the sample that was simulated, so it isn't given as a value. Whether and where the real crystal orders would also depend on quantum fluctuations and on the anisotropy, which is left out."]}, "run_times": {"this_property": ["r²SCAN+U single point, 13 runs (spin-polarised): from 12 s (20 atoms, 30 k-points) to 33 s (40 atoms, 24 k-points) on 16 vCPUs (AMD EPYC), summing to 4.7 min.", "r²SCAN+U single point (20 atoms, 30 k-points, spin-polarised): 28 s on 4 vCPUs (AMD EPYC).", "UppASD, classical Heisenberg Monte Carlo temperature scan with the model's ground state (4 spins and 28 couplings per cell, supercells of some thousands of spins): 39 s on 16 vCPUs (Intel Xeon).", "Together these used 87 vCPU-minutes."]}}